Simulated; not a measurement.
{"formula": "Ce2Tc2Si2C", "space_group": "C2/m", "property": "magnetic ground state among collinear orders", "method": {"name": "r²SCAN", "program": "dft", "known_error": "On compounds of Ce, Yb and the actinides in our tests, it told rightly whether a magnet has a net moment or is an antiferromagnet in 29 of 41, and gave moments to 30 of 43 that have no magnetic order. Its competing phases and elements may have used any of our builds. Put on one zero, their energies agreed within 0.13 meV per atom in nine of ten, but about one magnetic run in fifty ended in another state."}, "notes": ["The moments are spins alone, and a site's is that within a sphere whose radius is about 0.4 of its atom's shortest bond.", "r²SCAN leaves the 4f electron of trivalent Ce at the Fermi level, which can make an insulator a metal. A partly filled 4f shell has several states in r²SCAN, and a calculation can end in one that is up to 0.1 eV per atom above the lowest.", "r²SCAN can give a metal moments that are too large, or that the real one lacks, and can choose the wrong order.", "The moment on Ce is the spin alone, without the orbital moment, which opposes the spin and is usually larger."], "caution": "Some of these results are doubtful; see the notes after them.", "structure": {"cell": {"a": 11.247, "b": 4.168, "c": 7.177, "beta": 130.04}, "sites": [["Ce", "4i", 0.4365, 0, 0.7046], ["Tc", "4i", 0.2028, 0, 0.0936], ["Si", "4i", 0.1598, 0, 0.7151], ["C", "2a", 0, 0, 0]], "relaxed_in": "r²SCAN", "starting_structure": "a calculated one, made by putting other elements into a structure from the Materials Project or the Crystallography Open Database and relaxing it with the learned potential PET-OMat"}, "values": {"magnetic_order": "antiferromagnetic", "kind_of_order_is_decided_in_this_method": false, "net_moment_μB_per_formula_unit": 0.0, "site_moments_μB": {"Ce": [0.79, -0.79], "Tc": [0.03, -0.03]}, "list_of_orders": [{"order": "the ground state's order (spins opposed in none of the Ce–Ce pairs at 3.50 Å, none at 3.84 Å and all at 4.01 Å)", "energy_meV_per_magnetic_atom": -2.3}, {"order": "parallel spins", "energy_meV_per_magnetic_atom": 0}, {"order": "spins opposed in none of the Ce–Ce pairs at 3.50 Å, all at 3.84 Å and all at 4.01 Å", "energy_meV_per_magnetic_atom": 0.9}, {"order": "spins opposed in none of the Ce–Ce pairs at 3.50 Å, half at 3.84 Å and all at 4.01 Å", "energy_meV_per_magnetic_atom": 2.5}, {"order": "spins opposed in all of the Ce–Ce pairs at 3.50 Å, none at 3.84 Å and all at 4.01 Å", "energy_meV_per_magnetic_atom": 6.1}]}, "ground_state": {"method": "r²SCAN", "program": "dft", "energy_above_hull_meV_per_atom": 0}, "notes_on_the_results": {"notes": ["By their coarse meshes of k-points, the list's energies can be several meV off.", "The magnetic order is undecided, since the lowest states are too close to rank with confidence. One of them has a net moment of 1.8 μB per formula unit, and the values are for another. Spins are parallel out to 3.84 Å, and opposed in all of the Ce–Ce pairs at 4.01 Å and in none at 4.17 Å.", "This is the lowest state found from 14 collinear starts. The list's distances and energies, per Ce, are from rougher runs with fewer k-points, on the structure relaxed from parallel spins. With the full k-points, and relaxed only where that promised a gain, this state lies 1.9 meV per Ce below parallel spins. Relaxing this order promised next to no gain, so its structure is the one to which the parallel start relaxed. The list leaves out further states, from +2.8 up."]}}